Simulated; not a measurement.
{"formula": "Sc2PdPt", "space_group": "Fm-3m", "property": "optical response and colour of a metal", "method": {"name": "r²SCAN", "program": "dft", "known_error": "In our tests on 21 metals, its reflectance near 633 nm missed the measured one by 4 percentage points in the median, but by 19 to 28 in copper, TiN and AuAl₂, and in an earlier test by 38 in VN."}, "notes": ["The spectrum is that of independent particles, without local fields or spin–orbit coupling. The free electrons' damping isn't calculated, but taken as 0.1 eV. The transitions between bands are smeared by 0.1 eV, and their lifetimes, which would smooth peaks and dips, are left out.", "A reflectance is a flat surface's at normal incidence, and the colour is that of its mirror reflection in daylight. They and ε are means over polarisations. The film is free-standing and has that mean ε, and the sunlight is AM1.5G. The sphere is far smaller than the wavelength, and a value for a range is a mean over photon energy. The dip is the lowest clear local minimum from 390 to 750 nm, and its place is only rough.", "The lowest plasmon is taken as the first energy at which ε₁ rises through zero with an ε₂ under 2, or under 5 if that zero is sharp. The strongest peak of energy loss can lie far higher. Over 8 eV ε₁ often grazes zero, so the plasmon can be many eV wide, and another zero could have counted. Its energy hasn't been tested against measurement."], "values": {"unscreened_plasma_energy_of_free_electrons_eV": 6.07, "lowest_plasmon_eV": 11.01, "interband_onset_eV": null, "reflectance_percent": {"450 nm": 19, "550 nm": 45, "633 nm": 60, "650 nm": 63}, "permittivity_at_633_nm": {"ε1": -5.8, "ε2": 6.4}, "dip_in_reflectance": {"wavelength_nm": 430, "reflectance_percent": 18}, "interband_ε2": {"0.5 eV": 91, "0.75 eV": 21, "1 eV": 10, "1.25 eV": 8.4, "1.5 eV": 8.3, "2 eV": 5.8, "3 eV": 3.5, "5 eV": 17}, "plasmonic_quality_−ε1/ε2_at_633_nm": 0.91, "colour_CIELAB": {"L*": 74, "a*": 1, "b*": 34, "C*": 34}, "sunlight_absorbed_by_an_opaque_piece_percent": 37, "daylight_through_a_10_nm_film_percent": 56, "absorption_of_a_small_sphere_in_water_um2_per_um3": {"400 to 700 nm": 31, "700 to 1350 nm": 6.3}, "mean_interband_ε2_from_800_to_2500_nm": 20}, "structure": {"cell": {"a": 6.572}, "sites": [["Sc", "8c", 0.25, 0.25, 0.25], ["Pd", "4a", 0, 0, 0], ["Pt", "4b", 0.5, 0.5, 0.5]], "relaxed_in": "r²SCAN", "starting_structure": "a calculated one from the Open Quantum Materials Database"}, "ground_state": {"method": "r²SCAN", "program": "dft", "energy_above_hull_meV_per_atom": 0, "magnetic_order": "none"}, "notes_on_the_results": {"notes": ["The mean ε₁ first rises through zero at 2.58 eV, but with an ε₂ of 3.9 that is too damped to count as a plasmon. With such a loss a zero counts only if its width is under a fifth of its energy, and this one's width is 0.74 eV. The lowest zero that is sharp, or has little loss, is the plasmon at 11.01 eV.", "Up to 8 eV, the mean ε₂ of the transitions between bands has a local peak of 19 at 4.8 eV. It is already over 1 at 0.3 eV, the lowest energy that is looked at, so no onset is given. A clear window, in which it stays under 1 just above the plasmon, is looked for only where the plasmon lies under 5 eV.", "Between 0.5 and 5 eV, a small sphere of it in water absorbs with its most prominent peak at 2.44 eV, where its cross-section for each volume is 48 μm² per μm³ and ε is −1.5 + 4.6i. The sphere's plasmon needs ε₁ near −3.5 and a small ε₂."]}, "run_times": {"this_property": ["r²SCAN single point with independent-particle optics (4 atoms, 1,024 k-points, 42 empty bands): 2.2 min on 4 vCPUs (AMD EPYC)."]}}